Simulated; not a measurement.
{"material": "amorphous Dy₂Si₂O₇ on 3C-SiC", "family": "amorphous insulators on silicon, germanium and other cubic channels", "design": {"channel": "3C-SiC", "host": "Dy", "guest": "Si", "share": 0.5, "nitrogen": 0}, "what": "one cell of amorphous Dy₂Si₂O₇", "formula": "Dy20O70Si20", "method": "Quenched from the melt with the learned potential PET-MAD, which also gave the vibrations, and relaxed with its cell in r²SCAN (our DFT code). The gap with vibrations is from one snapshot, so its difference from the gap at rest is noisy. A gap is at Γ. It passes over one filled level for every 20 anions, and up to as many empty ones that are spread over fewer than ten atoms. The optical permittivity is from r²SCAN in VASP.", "check_against_measurements": {"summary": "This method failed its check, against internal photoemission from one group on 12 channels and photoemission from seven groups on silicon. Between channels, a change in the insulator's conduction edge over the channel's valence edge was 0.68 eV off (root mean square), where 0.5 was allowed and predicting no change gives 0.70. A change of insulator was 0.69 eV off for electrons, against 0.64, and 0.87 for holes, against 0.92. Without silica, both were about twice as far off as predicting no change. Against internal photoemission, the conduction edges of insulators other than silica lay 0.5 eV too low on silicon, on average, and 0.5 eV too high on germanium. Barriers for holes were 0.7 eV too high on average, and Al₂O₃'s and HfO₂'s on silicon 0.9 to 2.3 eV too high. Nine of the alloy channels weren't compared, SiGe among them. The channel's gap, which the barrier for electrons subtracts, is unchecked, as are the density, the permittivity and the bonds.", "properties": {}}, "known_limit": "Where our DFT code holds a lanthanide's 4f shell in the core, it uses pslibrary's PAW files with an added f projector. That projector was set by agreement with VASP, so a repeat in VASP isn't wholly independent.", "caveats": ["The learned potential treated Dy as Y. DFT has Dy with its 4f shell in the core, so the edges leave out any 4f levels.", "By our own rule, a cell is partly crystallised if its cations' strongest Bragg peak is over half a perfect crystal's. Glassy ones have 0.15 to 0.4 of it, and some lie between.", "The hybrid's gaps of these glasses can miss those of real films by about 2 eV either way. Silica's is 9.9 eV against a measured 8.9 (Afanas'ev and Stesmans, 2000)."], "quench_ps": 14.4, "partly_crystallised": false, "density_g_cm3": 5.399, "optical_permittivity_zz": 2.961, "gap_ev": {"r2scan": 4.832, "hse06": 5.898, "dielectric_dependent_pbe0": 7.475, "dielectric_dependent_pbe0_with_vibrations": 7.161}, "cations": {"Dy": {"anions_around": 6.7, "median_bond_angstrom": 2.318}, "Si": {"anions_around": 4.0, "median_bond_angstrom": 1.622}}, "largest_force_left_ev_angstrom": 0.057, "structure_from_learned_potential": {"lattice_angstrom": [[11.531, 0.0, 0.0], [0.0, 11.531, 0.0], [0.0, 0.0, 11.531]], "sites_fractional": [["O", 0.1226, 0.9793, 0.8463], ["Si", 0.5727, 0.0578, 0.4438], ["O", 0.4589, 0.897, 0.076], ["O", 0.0819, 0.742, 0.4884], ["O", 0.9705, 0.1014, 0.2583], ["Si", 0.9736, 0.0049, 0.1475], ["Si", 0.7814, 0.3741, 0.0896], ["Si", 0.41, 0.2092, 0.8162], ["Si", 0.5723, 0.3356, 0.2084], ["O", 0.6807, 0.1326, 0.4883], ["Dy", 0.2407, 0.8942, 0.9985], ["O", 0.69, 0.3592, 0.6432], ["O", 0.6646, 0.7949, 0.9811], ["O", 0.4325, 0.7604, 0.6469], ["O", 0.3046, 0.9284, 0.4144], ["O", 0.2233, 0.9838, 0.628], ["Dy", 0.352, 0.5155, 0.3725], ["O", 0.9981, 0.6528, 0.1525], ["O", 0.5064, 0.5982, 0.4479], ["O", 0.5036, 0.7662, 0.2528], ["Dy", 0.4685, 0.783, 0.4518], ["Dy", 0.9112, 0.8276, 0.5119], ["Dy", 0.0803, 0.4541, 0.169], ["O", 0.2186, 0.6866, 0.6633], ["O", 0.773, 0.7103, 0.1768], ["O", 0.2804, 0.7942, 0.1705], ["O", 0.8762, 0.595, 0.3421], ["Dy", 0.8054, 0.2493, 0.5618], ["O", 0.0053, 0.9297, 0.6613], ["O", 0.0982, 0.7632, 0.9602], ["Si", 0.3332, 0.7232, 0.74], ["Dy", 0.6453, 0.5133, 0.5359], ["O", 0.083, 0.5355, 0.9856], ["O", 0.8628, 0.1907, 0.7776], ["O", 0.4653, 0.1462, 0.406], ["Si", 0.8825, 0.4537, 0.339], ["O", 0.8708, 0.7432, 0.6904], ["Dy", 0.973, 0.8291, 0.8258], ["O", 0.6539, 0.4252, 0.129], ["O", 0.8227, 0.9258, 0.8789], ["Dy", 0.7988, 0.1054, 0.9511], ["O", 0.9779, 0.0794, 0.0263], ["O", 0.4109, 0.2357, 0.6782], ["O", 0.3506, 0.6131, 0.83], ["Si", 0.3776, 0.367, 0.6363], ["Dy", 0.4843, 0.0821, 0.0195], ["Dy", 0.146, 0.1642, 0.9669], ["Dy", 0.6574, 0.8753, 0.165], ["O", 0.4797, 0.4545, 0.6696], ["O", 0.9837, 0.2, 0.4633], ["O", 0.4002, 0.0709, 0.8321], ["Si", 0.9881, 0.2502, 0.7505], ["O", 0.0155, 0.4132, 0.3557], ["Dy", 0.4765, 0.9368, 0.7251], ["Si", 0.229, 0.0155, 0.4898], ["O", 0.8432, 0.9542, 0.1556], ["O", 0.8004, 0.2374, 0.0887], ["O", 0.1824, 0.5244, 0.4954], ["O", 0.2899, 0.7012, 0.4288], ["O", 0.9488, 0.8026, 0.3171], ["O", 0.3302, 0.8355, 0.8253], ["O", 0.6097, 0.9929, 0.8651], ["O", 0.7931, 0.4089, 0.4351], ["Si", 0.3521, 0.225, 0.4143], ["Dy", 0.3334, 0.3447, 0.1352], ["O", 0.7152, 0.7287, 0.5344], ["O", 0.7898, 0.436, 0.9637], ["O", 0.4996, 0.2463, 0.1245], ["O", 0.0812, 0.1498, 0.7002], ["O", 0.8688, 0.427, 0.1934], ["Si", 0.0197, 0.6573, 0.0078], ["O", 0.5623, 0.5571, 0.9183], ["Dy", 0.6254, 0.4103, 0.8051], ["Si", 0.7339, 0.7139, 0.6734], ["O", 0.9744, 0.3413, 0.6439], ["O", 0.896, 0.6778, 0.944], ["Si", 0.9823, 0.0777, 0.3995], ["O", 0.5226, 0.9641, 0.5385], ["O", 0.3573, 0.4658, 0.9845], ["O", 0.5317, 0.2521, 0.8745], ["O", 0.2461, 0.3943, 0.6785], ["Si", 0.8943, 0.6973, 0.2459], ["O", 0.6175, 0.9875, 0.3269], ["O", 0.2827, 0.2706, 0.3057], ["Dy", 0.2034, 0.4322, 0.8675], ["O", 0.2467, 0.5009, 0.2194], ["Si", 0.4276, 0.5798, 0.9479], ["O", 0.6958, 0.5855, 0.7114], ["O", 0.3686, 0.3477, 0.4924], ["O", 0.6592, 0.0527, 0.0899], ["O", 0.8737, 0.0003, 0.437], ["O", 0.2981, 0.2639, 0.8821], ["Si", 0.417, 0.7801, 0.1443], ["Dy", 0.724, 0.6158, 0.0113], ["Si", 0.6902, 0.8789, 0.8733], ["Dy", 0.1571, 0.828, 0.3128], ["O", 0.4264, 0.6756, 0.0496], ["Dy", 0.1128, 0.3441, 0.5153], ["O", 0.2864, 0.0694, 0.0443], ["O", 0.2524, 0.1553, 0.4907], ["O", 0.6602, 0.2693, 0.2904], ["O", 0.0543, 0.3053, 0.8593], ["O", 0.157, 0.3181, 0.0723], ["Si", 0.1088, 0.0116, 0.7092], ["Dy", 0.7522, 0.1171, 0.2552], ["O", 0.1004, 0.9985, 0.4243], ["O", 0.4738, 0.4167, 0.2637], ["Si", 0.19, 0.6612, 0.5247], ["O", 0.0889, 0.9272, 0.1564], ["O", 0.6601, 0.8134, 0.7496]]}, "structure_after_r2scan": {"lattice_angstrom": [[11.177, 0.147, 0.018], [0.147, 12.109, -0.196], [0.018, -0.196, 11.213]], "sites_fractional": [["O", 0.1231, 0.9574, 0.8439], ["Si", 0.5631, 0.057, 0.4568], ["O", 0.4551, 0.8902, 0.0667], ["O", 0.0726, 0.7536, 0.4867], ["O", 0.9893, 0.106, 0.2491], ["Si", 0.9904, 0.0083, 0.1406], ["Si", 0.7809, 0.3687, 0.107], ["Si", 0.4225, 0.2109, 0.8128], ["Si", 0.5832, 0.3137, 0.2517], ["O", 0.6572, 0.1201, 0.54], ["Dy", 0.2412, 0.8948, 0.9999], ["O", 0.681, 0.3592, 0.6488], ["O", 0.6732, 0.7982, 0.9732], ["O", 0.4336, 0.76, 0.6403], ["O", 0.2903, 0.9085, 0.406], ["O", 0.2138, 0.9908, 0.6283], ["Dy", 0.3575, 0.517, 0.4058], ["O", 0.0047, 0.6591, 0.1549], ["O", 0.5195, 0.6087, 0.4279], ["O", 0.5148, 0.7749, 0.2443], ["Dy", 0.4752, 0.7823, 0.4444], ["Dy", 0.9004, 0.8636, 0.5003], ["Dy", 0.0902, 0.4619, 0.173], ["O", 0.2083, 0.7092, 0.6752], ["O", 0.7693, 0.7078, 0.1657], ["O", 0.287, 0.7696, 0.1543], ["O", 0.8732, 0.6017, 0.339], ["Dy", 0.7822, 0.252, 0.5291], ["O", 0.9875, 0.9461, 0.6598], ["O", 0.1034, 0.7589, 0.9572], ["Si", 0.339, 0.7277, 0.742], ["Dy", 0.6266, 0.5037, 0.5391], ["O", 0.0932, 0.5407, 0.9908], ["O", 0.8363, 0.2176, 0.8204], ["O", 0.4637, 0.1503, 0.409], ["Si", 0.8839, 0.468, 0.3448], ["O", 0.8705, 0.7564, 0.6624], ["Dy", 0.9848, 0.8169, 0.8069], ["O", 0.6526, 0.4034, 0.1684], ["O", 0.8342, 0.9199, 0.8723], ["Dy", 0.8012, 0.0898, 0.961], ["O", 0.9943, 0.0795, 0.0198], ["O", 0.4289, 0.2608, 0.6805], ["O", 0.367, 0.6176, 0.8218], ["Si", 0.3557, 0.3602, 0.6188], ["Dy", 0.4828, 0.0797, 0.0208], ["Dy", 0.1542, 0.1742, 0.9674], ["Dy", 0.6618, 0.8745, 0.1652], ["O", 0.4372, 0.4616, 0.5899], ["O", 0.9942, 0.2111, 0.4585], ["O", 0.4026, 0.0805, 0.8129], ["Si", 0.9683, 0.254, 0.7722], ["O", 0.0219, 0.4328, 0.3655], ["Dy", 0.4762, 0.934, 0.722], ["Si", 0.2186, 0.0006, 0.4834], ["O", 0.8553, 0.9638, 0.1425], ["O", 0.7962, 0.236, 0.0941], ["O", 0.1693, 0.5401, 0.5218], ["O", 0.286, 0.6954, 0.4337], ["O", 0.9324, 0.809, 0.3108], ["O", 0.3427, 0.8348, 0.8322], ["O", 0.6129, 0.9922, 0.8701], ["O", 0.7926, 0.4259, 0.4409], ["Si", 0.3328, 0.2061, 0.3939], ["Dy", 0.3552, 0.3512, 0.1428], ["O", 0.7042, 0.7911, 0.5101], ["O", 0.788, 0.4358, 0.9848], ["O", 0.5189, 0.2301, 0.1546], ["O", 0.0614, 0.1428, 0.746], ["O", 0.8784, 0.4229, 0.2014], ["Si", 0.0269, 0.6592, 0.005], ["O", 0.5798, 0.5253, 0.8929], ["Dy", 0.6752, 0.3561, 0.8339], ["Si", 0.7281, 0.7397, 0.6396], ["O", 0.9491, 0.3234, 0.6535], ["O", 0.9021, 0.6695, 0.9314], ["Si", 0.9872, 0.0928, 0.3939], ["O", 0.4958, 0.9631, 0.5322], ["O", 0.3695, 0.4732, 0.9856], ["O", 0.5472, 0.2333, 0.8858], ["O", 0.2299, 0.3855, 0.6873], ["Si", 0.8889, 0.6987, 0.2444], ["O", 0.6227, 0.9959, 0.3343], ["O", 0.2831, 0.2345, 0.2678], ["Dy", 0.2048, 0.4252, 0.8816], ["O", 0.2613, 0.4884, 0.2387], ["Si", 0.447, 0.5706, 0.9342], ["O", 0.6908, 0.6177, 0.667], ["O", 0.3053, 0.3213, 0.483], ["O", 0.6587, 0.0422, 0.094], ["O", 0.858, 0.0421, 0.4204], ["O", 0.313, 0.2663, 0.8906], ["Si", 0.4291, 0.7718, 0.1289], ["Dy", 0.7234, 0.6219, 0.9915], ["Si", 0.6964, 0.8811, 0.8677], ["Dy", 0.1553, 0.8107, 0.3051], ["O", 0.4746, 0.6671, 0.0376], ["Dy", 0.095, 0.3647, 0.5289], ["O", 0.287, 0.0658, 0.0364], ["O", 0.2426, 0.128, 0.4651], ["O", 0.6819, 0.2568, 0.3382], ["O", 0.0465, 0.3165, 0.8713], ["O", 0.1734, 0.3332, 0.067], ["Si", 0.0972, 0.0122, 0.7173], ["Dy", 0.7549, 0.1071, 0.2521], ["O", 0.0796, 0.9888, 0.4285], ["O", 0.4777, 0.386, 0.3156], ["Si", 0.179, 0.6728, 0.5326], ["O", 0.1007, 0.9233, 0.1559], ["O", 0.6569, 0.8253, 0.7394]]}, "run_times": ["r²SCAN and HSE06 on the channel's crystal in our DFT code (8 atoms): 9 s on 16 vCPUs (AMD EPYC).", "melt, quench and vibrations of the glass with PET-MAD, 6 runs (110 atoms): 1,764 to 3,794 s each on 4 vCPUs (AMD EPYC).", "r²SCAN relaxation of the glass in our DFT code, 6 runs (110 atoms): 126 to 556 s each on 16 vCPUs (AMD EPYC, Intel Xeon).", "levels of the glass in our DFT code, once with HSE06 and twice with dielectric-dependent PBE0, 6 runs (110 atoms): 210 to 660 s each on 16 vCPUs (AMD EPYC, Intel Xeon).", "melt and quench of the insulator on the channel with PET-MAD, 10 runs (238 atoms): 694 to 1,422 s each on 16 vCPUs (AMD EPYC, Intel Xeon).", "r²SCAN relaxation of the stack in our DFT code, 10 runs (238 atoms): 95 to 222 s each on 16 vCPUs (AMD EPYC, Intel Xeon)."]}